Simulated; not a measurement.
{"material": "amorphous Si₅₆Mg₃₂Y₁₂ oxide", "nominal_atomic_percent": {"Mg": 12.21, "O": 61.83, "Si": 21.37, "Y": 4.58}, "how_its_cells_were_made": "The learned potential PET-MAD-S 1.6 cooled 6 melts of about 98 atoms (starting temperature 3400 to 4100 K) at 76 to 90 K/ps, with its pressure corrected to DFT's, to 45% of their starting temperature, and then to 300 K in a few ps. VASP, in r²SCAN+rVV10 without spin, then relaxed each glass's atoms and volume at 0 K. Springs kept the hot anions from pairing. So fast a quench leaves more disorder than a real glass has, and the composition may really crystallise or unmix.", "cell": "Number 1 of 6. One cell's values scatter about the glass's.", "atoms_in_the_cell": {"Mg": 12, "O": 60, "Si": 21, "Y": 4}, "structure": {"method": "A learned potential's quench, last relaxed in r²SCAN+rVV10 by our DFT code.", "cubic_cell_side_angstrom": 10.768, "positions_angstrom": {"Mg": [[4.87, 7.45, 6.94], [2.0, 8.38, 3.86], [6.86, 2.37, 5.74], [5.91, 1.9, 0.83], [1.22, 9.8, 0.82], [7.04, 6.76, 8.61], [7.43, 3.78, 3.31], [4.29, 2.04, 9.06], [9.18, 7.68, 3.56], [10.13, 4.63, 2.33], [3.64, 7.15, 1.7], [0.83, 2.28, 9.41]], "O": [[8.18, 4.78, 1.83], [7.67, 6.99, 0.54], [2.04, 8.43, 5.78], [10.42, 4.54, 4.3], [5.51, 7.99, 8.72], [5.66, 6.26, 4.26], [4.93, 8.62, 5.46], [10.33, 0.75, 4.11], [7.63, 2.51, 0.15], [1.88, 0.44, 1.95], [5.26, 8.12, 1.14], [9.62, 3.28, 9.16], [6.68, 0.76, 6.68], [10.42, 8.59, 0.56], [9.94, 2.51, 2.35], [8.35, 0.34, 8.75], [8.23, 0.3, 2.54], [2.56, 1.34, 9.42], [5.76, 5.3, 0.67], [7.72, 4.91, 9.81], [8.32, 6.16, 4.69], [1.21, 4.06, 1.76], [3.71, 5.82, 6.07], [2.26, 2.26, 5.18], [3.24, 6.9, 3.57], [4.32, 5.14, 9.04], [0.52, 8.22, 8.03], [6.04, 10.54, 4.01], [3.51, 2.0, 2.82], [10.26, 6.7, 6.12], [5.87, 2.98, 2.53], [3.59, 10.05, 3.5], [10.27, 6.62, 2.37], [5.7, 0.7, 9.2], [4.93, 2.4, 4.96], [3.85, 4.42, 3.72], [0.04, 5.61, 8.36], [0.83, 3.26, 7.56], [0.03, 8.9, 3.81], [2.72, 9.57, 10.22], [0.43, 0.07, 9.84], [8.12, 2.22, 4.25], [6.84, 4.2, 5.16], [6.58, 6.37, 6.77], [7.25, 9.45, 0.1], [4.65, 0.32, 1.18], [3.3, 5.38, 0.71], [1.81, 8.06, 1.77], [1.8, 3.96, 9.88], [7.18, 2.71, 8.3], [8.53, 9.6, 4.69], [9.23, 4.39, 6.69], [3.98, 0.28, 5.86], [3.83, 2.66, 7.28], [2.07, 10.23, 7.72], [4.64, 3.09, 10.64], [10.67, 10.0, 6.27], [7.46, 8.57, 2.67], [8.87, 7.52, 8.43], [0.83, 6.16, 0.22]], "Si": [[9.11, 1.5, 3.25], [1.74, 4.82, 0.45], [6.79, 5.77, 5.32], [6.86, 8.28, 1.13], [1.97, 10.64, 9.27], [4.67, 10.01, 4.82], [1.21, 9.18, 6.85], [10.15, 10.01, 4.76], [8.0, 3.25, 9.59], [7.45, 10.01, 3.51], [4.53, 4.68, 10.56], [3.48, 0.42, 2.27], [0.41, 7.34, 1.26], [10.3, 4.11, 7.9], [3.64, 1.86, 5.88], [4.61, 3.03, 3.48], [10.24, 7.02, 7.74], [7.37, 5.39, 0.6], [4.06, 5.89, 4.47], [7.0, 1.0, 8.21], [9.63, 5.35, 5.4]], "Y": [[2.74, 4.53, 7.67], [1.27, 2.36, 3.28], [9.23, 9.48, 9.65], [5.0, 9.54, 10.06]]}}, "density": {"method": "The volume that VASP's r²SCAN+rVV10 gave after the learned potential's quench.", "known_error": "It was 4% from the measured density (root mean square) in 45 oxide glasses and dense films.", "g_per_cm3": 2.92}, "thermal_conductivity": {"method": "Calculated by the harmonic theory of Allen and Feldman, in r²SCAN+rVV10 without spin, by our plane-wave PAW DFT code. That relaxed the cell's atoms again at its volume, to 0.003 eV/Å, and found its force constants by perturbation theory, at 500 eV and Γ. They were interpolated to 4×4×4 wavevectors, with the long-ranged forces of the Born charges. A mode's diffusivity sums its couplings to the others by the heat flux, and we gave that sum's delta function a Gaussian's standard deviation of 1.4 meV, which is four spacings of the lower half of the modes. The modes have Bose–Einstein statistics, and the structure is frozen at every temperature. Anharmonicity, the long free paths of sound waves, any electrons' heat and a film's interfaces are left out.", "known_error": "It usually reads low, and it failed its check on films. For about 55 bulk oxide glasses at room temperature, it gave a median 0.8 of the measured value, and 0.65 to 1.1 for eight in ten. About a quarter of those were measured as diffusivities, which we multiplied by our own heat capacities. For 19 oxide and nitride films the median was 0.8 too, but that range was 0.5 to 1.6, and it predicted the changes between one laboratory's films no better than assuming none. In–Zn and In–Ga–Zn oxides read 0.45 to 0.75, and no oxide of Hf or Zr could be checked. Other temperatures are nearly unchecked, and the cold values can be much lower still, as Si₃N₄'s was at 100 K.", "at_300_k_w_per_m_k": 0.853, "along_x_y_and_z_at_300_k_w_per_m_k": [0.849, 0.89, 0.819], "by_temperature_w_per_m_k": {"100 K": 0.434, "150 K": 0.601, "200 K": 0.715, "250 K": 0.795, "300 K": 0.853, "400 K": 0.93, "500 K": 0.978, "600 K": 1.01}}, "dielectric_response": {"method": "Perturbation theory in r²SCAN+rVV10 by our DFT code, on a shifted 2×2×2 mesh, with the ions' part from the harmonic modes at Γ. One soft mode can dominate that part in a cell.", "known_error": "These weren't themselves checked against measurements. In 356 oxide cells both constants were a median 2% above those of a method in VASP, whose static constant erred by about 25% against measured oxides. That one was 1.6 to 1.8 times too high for five of nine films with much La or Zr, and only 0.4 to 0.6 of the four highest measured constants, those of Nb₂O₅, SrTa₂O₆, LaLuO₃ and a bismuth borate.", "electronic_dielectric_constant": 2.59, "static_dielectric_constant": 7.28, "mean_born_charges_e": {"Mg": 2.04, "O": -1.73, "Si": 3.08, "Y": 3.56}}, "run_times": ["r²SCAN+rVV10 relaxation, perturbation theory with a field and Allen–Feldman sums in our DFT code (97 atoms): 493 s on 16 vCPUs (AMD EPYC)."]}